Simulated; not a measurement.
{"formula": "Ba2RhIn2", "space_group": "C2/m", "property": "Bader charges", "method": {"name": "r²SCAN, with Bader's analysis of the density", "program": "our DFT code", "known_error": "In our tests on over 100 crystals, our DFT code's and VASP's mean charges of an element differed by 0.01 e in the median, and by about 0.3 e at most, in perchlorates, where our DFT code's match a calculation with all the electrons."}, "notes": ["Sites are numbered by element in the order of the structure's list, and are given only where an element's atoms differ by 0.05 e or more.", "A Bader charge is not an oxidation state: in a salt it's usually smaller, and in an alloy it also counts how the atoms share the space.", "Our own script averages the atoms' charges, and gives any maximum of the density on a bond between two like atoms of a non-metal or metalloid to those atoms.", "Electrons between the atoms, as in an electride, count as an atom's unless the density has a maximum there."], "structure": {"cell": {"a": 13.026, "b": 4.358, "c": 12.481, "beta": 114.05}, "sites": [["Ba", "4i", 0.0034, 0, 0.1553], ["Ba", "4i", 0.1971, 0, 0.6304], ["Rh", "4i", 0.3197, 0, 0.1761], ["In", "4i", 0.3009, 0, 0.9427], ["In", "4i", 0.4823, 0, 0.6165]], "relaxed_in": "r²SCAN", "starting_structure": "a calculated one from the Alexandria database"}, "values": {"mean_charges_e": {"Ba": 1.12, "Rh": -1.19, "In": -0.53}, "charges_of_unlike_sites_e": {"In1": -0.18, "In2": -0.87}, "mean_basin_volumes_Å3": {"Ba": 31.2, "Rh": 28.5, "In": 35.4}}, "ground_state": {"method": "r²SCAN", "program": "our DFT code", "energy_above_hull_meV_per_atom": 29, "magnetic_order": "none"}, "run_times": {"this_property": ["Our DFT code, r²SCAN single point with Bader charges (10 atoms, 288 k-points): 18 s on 16 vCPUs (AMD EPYC)."]}}